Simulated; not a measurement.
{"formula": "CsBr2F7", "space_group": "P2_1/c", "property": "spin–orbit splittings at the band edges", "method": {"name": "r²SCAN with spin–orbit coupling", "program": "dft", "known_error": "In our tests on 11 semiconductors with no atom heavier than tellurium, r²SCAN's split-off energies were typically 5% under the measured ones (in Carrier and Wei, arXiv:cond-mat/0403409), while its gaps are usually too narrow, and its spin splittings have had only one test against measurement (Sakano et al., arXiv:1205.3005)."}, "notes": ["The bands, and so the gap, were made self-consistent with spin–orbit coupling, with no atom moved.", "The crystal has an inversion, which with time reversal keeps every level twofold, so no band's spins are split.", "The remaining notes are on the crystal's structure and ground state.", "The gap of a halide in r²SCAN is typically 25 to 35% too narrow, by our tests."], "values": {"r²SCAN_gap_without_the_coupling_eV": 3.23, "r²SCAN_gap_with_the_coupling_eV": 3.23, "valence_top_at": "Γ", "conduction_bottom_at": "Γ", "valence_spin_splitting_meV": 0, "valence_spin_splitting_coefficient_α_eV_Å": 0, "conduction_spin_splitting_meV": 0, "conduction_spin_splitting_coefficient_α_eV_Å": 0}, "structure": {"cell": {"a": 7.693, "b": 8.097, "c": 14.321, "beta": 122.62}, "sites": [["Cs", "4e", 0.1231, 0.084, 0.1911], ["Br", "4e", 0.2392, 0.5765, 0.1207], ["Br", "4e", 0.4819, 0.2211, 0.0192], ["F", "4e", 0.0506, 0.5266, 0.1546], ["F", "4e", 0.083, 0.7329, 0.5431], ["F", "4e", 0.2363, 0.1547, 0.8889], ["F", "4e", 0.2703, 0.7219, 0.8471], ["F", "4e", 0.3881, 0.1118, 0.6987], ["F", "4e", 0.4187, 0.0848, 0.0958], ["F", "4e", 0.4648, 0.6167, 0.0807]], "relaxed_in": "r²SCAN", "starting_structure": "a calculated one from the Materials Project"}, "ground_state": {"method": "r²SCAN", "program": "dft", "energy_above_hull_meV_per_atom": 0, "magnetic_order": "none"}, "notes_on_the_results": {"notes": ["Without the coupling, neither edge is a threefold level that lies clear of the other bands, so no split-off energy is given."]}, "run_times": {"this_property": ["r²SCAN+SOC single point with band energies (40 atoms, 18 k-points, with a search for the band edges over many further k-points): 41 s on 16 vCPUs (AMD EPYC)."]}}